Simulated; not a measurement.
{"formula": "CaSi2O5", "space_group": "P-1", "property": "Seebeck coefficient against doping and temperature", "of": {"carriers": "holes"}, "method": {"name": "Boltzmann equation at a constant relaxation time, on r²SCAN's bands with spin–orbit coupling", "program": "The DFT code and BoltzTraP2 26.3.1"}, "notes": ["BoltzTraP2 interpolated the bands from 260 k-points that symmetry leaves distinct, and misses further points near the edges by about 1 meV.", "Each mass is that of one parabolic band with as many holes and the same conductivity or Seebeck coefficient.", "The values without an axis are for grains of all orientations side by side. In so low a symmetry the axes are the conductivity's principal ones, which are found anew at each doping and temperature.", "While one sign of carrier conducts, the coefficient depends on how the relaxation time changes with energy, and not on its length. The second set of values has scattering in proportion to the density of states, which in doped crystals missed measurements by more, nearly always falling short, and sometimes had the wrong sign.", "The highest power factor is sought among the dopings of 10¹⁷ to 10²¹ per cm³ that give the coefficient the carriers' own sign, and leave the Fermi level within 0.5 eV of the gap.", "Doping only moves the Fermi level in the static crystal's bands, which is crude at 10²¹ per cm³. Phonon drag and polarons are left out, and whether the crystal can be so doped or so heated isn't calculated.", "The remaining notes are on the crystal's structure and ground state.", "The measured crystal that matches it was made under high pressure, and may be only metastable at normal pressure.", "The gap in r²SCAN is typically 20 to 30% too narrow, by our tests."], "caution": "Some of these results are doubtful; see the notes after them.", "structure": {"cell": {"a": 6.52, "b": 7.243, "c": 7.55, "alpha": 69.52, "beta": 81.62, "gamma": 84.79}, "sites": [["Ca", "2i", 0.113, 0.5291, 0.2134], ["Ca", "2i", 0.318, 0.9587, 0.3202], ["Si", "1a", 0, 0, 0], ["Si", "1h", 0.5, 0.5, 0.5], ["Si", "2i", 0.1581, 0.1841, 0.5785], ["Si", "2i", 0.3, 0.7468, 0.778], ["Si", "2i", 0.3739, 0.3015, 0.93], ["O", "2i", 0.025, 0.8477, 0.2417], ["O", "2i", 0.0696, 0.199, 0.387], ["O", "2i", 0.1204, 0.8054, 0.9339], ["O", "2i", 0.2167, 0.496, 0.9002], ["O", "2i", 0.2496, 0.3998, 0.5386], ["O", "2i", 0.2537, 0.1002, 0.9853], ["O", "2i", 0.3263, 0.9985, 0.6338], ["O", "2i", 0.3846, 0.6893, 0.5809], ["O", "2i", 0.4499, 0.6573, 0.2554], ["O", "2i", 0.4779, 0.2761, 0.1231]], "relaxed_in": "r²SCAN", "starting_structure": "a measured one from the Crystallography Open Database"}, "values": {"net_doping_per_cm3": [1e+18, 1e+19, 1e+20, 1e+21], "seebeck_coefficient_microvolt_per_K": {"300 K": [680, 482, 286, 100], "600 K": [739, 540, 342, 144], "900 K": [774, 576, 378, 181]}, "seebeck_coefficient_with_scattering_by_density_of_states_microvolt_per_K": {"300 K": [633, 435, 244, 78], "600 K": [708, 509, 312, 116], "900 K": [743, 545, 346, 148]}, "seebeck_coefficient_by_axis_microvolt_per_K": {"best conducting": {"300 K": [683, 485, 288, 101], "600 K": [739, 541, 342, 144], "900 K": [774, 576, 378, 181]}, "second": {"300 K": [677, 478, 282, 94], "600 K": [734, 536, 338, 138], "900 K": [769, 571, 372, 174]}, "third": {"300 K": [667, 469, 276, 127], "600 K": [759, 561, 364, 173], "900 K": [801, 603, 405, 210]}}, "conductivity_over_relaxation_time_1e18_per_ohm_m_s": {"300 K": [0.0071, 0.071, 0.7, 6.2], "600 K": [0.0055, 0.055, 0.54, 4.8], "900 K": [0.0042, 0.042, 0.41, 3.7]}, "conductivity_over_relaxation_time_by_axis_1e18_per_ohm_m_s": {"best conducting": {"300 K": [0.014, 0.14, 1.4, 12], "600 K": [0.011, 0.11, 1.1, 9.4], "900 K": [0.0083, 0.082, 0.82, 7.3]}, "second": {"300 K": [0.0065, 0.065, 0.64, 5.5], "600 K": [0.0049, 0.049, 0.48, 4.1], "900 K": [0.0036, 0.036, 0.36, 3.1]}, "third": {"300 K": [0.001, 0.01, 0.097, 0.81], "600 K": [0.00083, 0.0083, 0.082, 0.77], "900 K": [0.00071, 0.0071, 0.07, 0.66]}}, "fermi_level_below_the_valence_band_top_eV": {"300 K": [-0.14, -0.08, -0.02, 0.07], "600 K": [-0.34, -0.22, -0.1, 0.04], "900 K": [-0.56, -0.38, -0.2, -0.01]}, "conductivity_mass_in_electron_masses": {"300 K": [4.0, 4.0, 4.0, 4.5], "600 K": [5.1, 5.1, 5.2, 5.9], "900 K": [6.7, 6.7, 6.8, 7.6]}, "seebeck_mass_in_electron_masses": {"300 K": [4.3, 4.2, 4.2, 3.6], "600 K": [3.3, 3.3, 3.3, 2.9], "900 K": [2.9, 2.9, 2.9, 2.7]}, "highest_power_factor_over_relaxation_time_1e10_W_per_m_K2_s": {"300 K": 8.0, "600 K": 11, "900 K": 12}, "doping_at_that_power_factor_per_cm3": {"300 K": 4e+20, "600 K": 6e+20, "900 K": 9e+20}, "seebeck_coefficient_at_that_power_factor_microvolt_per_K": {"300 K": 170, "600 K": 190, "900 K": 194}, "gap_of_these_bands_eV": 5.86}, "ground_state": {"method": "r²SCAN", "program": "dft", "energy_above_hull_meV_per_atom": 62, "magnetic_order": "none"}, "notes_on_the_results": {"notes": ["The bands have a gap of 5.86 eV, against a gap of 5.86 eV without spin–orbit coupling.", "Within 0.3 eV of their top, the valence bands have maxima at the zone-boundary point k = (0.5, 0, 0.5) (one valley) and at the zone-boundary point k = (0.5, 0, 0) (one valley, 0.21 eV lower). Here k is in the reciprocal axes of the conventional cell. Valleys with a barrier of under 15 meV between them count as one."], "on_the_method": {"known_error": "In our only tests with gaps over 1 eV in r²SCAN, on three oxides and TiCoSb, whose gaps reach 2.2 eV, it fell short of all 14 measured coefficients, typically by a third."}}, "run_times": {"this_property": ["r²SCAN+SOC single point with band energies, 3 runs (32 atoms, 36 k-points): from 51 s (bands at 61 k-points) to 2.3 min (bands at 168 k-points) on 16 vCPUs (AMD EPYC), summing to 4.6 min.", "BoltzTraP2, band interpolation and Boltzmann transport (32 atoms, 14 bands, 260 irreducible k-points): 8 s on 4 vCPUs (AMD EPYC).", "BoltzTraP2, band interpolation and search for valleys (32 atoms, 14 bands, 260 irreducible k-points): 4 s on 4 vCPUs (AMD EPYC).", "Together these used 74 vCPU-minutes."]}}